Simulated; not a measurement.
{"formula": "PtIn3Ga", "space_group": "C2/m", "property": "Bader charges", "method": {"name": "r²SCAN, with Bader's analysis of the density", "program": "our DFT code", "known_error": "In our tests on over 100 crystals, our DFT code's and VASP's mean charges of an element differed by 0.01 e in the median, and by about 0.3 e at most, in perchlorates, where our DFT code's match a calculation with all the electrons."}, "notes": ["A Bader charge is not an oxidation state: in a salt it's usually smaller, and in an alloy it also counts how the atoms share the space.", "Our own script averages the atoms' charges, and gives any maximum of the density on a bond between two like atoms of a non-metal or metalloid to those atoms.", "Electrons between the atoms, as in an electride, count as an atom's unless the density has a maximum there.", "The values leave out spin–orbit coupling."], "values": {"mean_charges_e": {"Pt": -1.3, "In": 0.32, "Ga": 0.34}, "mean_basin_volumes_Å3": {"Pt": 24.7, "In": 23.5, "Ga": 17.9}}, "structure": {"cell": {"a": 9.49, "b": 8.846, "c": 6.504, "beta": 124.01}, "sites": [["Pt", "4i", 0.2394, 0, 0.3407], ["In", "4i", 0.4627, 0, 0.1961], ["In", "8j", 0.2026, 0.195, 0.6716], ["Ga", "4i", 0.0759, 0, 0.8673]], "relaxed_in": "r²SCAN", "starting_structure": "a calculated one from the Alexandria database"}, "ground_state": {"method": "r²SCAN", "program": "our DFT code", "energy_above_hull_meV_per_atom": 105, "magnetic_order": "none"}, "run_times": {"this_property": ["Our DFT code, r²SCAN single point with Bader charges (10 atoms, 392 k-points): 13 s on 16 vCPUs (AMD EPYC)."]}}